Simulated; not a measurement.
{"step": "BH2OC(CH3)(CHC(CH3)(O))* → acac* + BH2*", "abbreviations": {"acac": "acetylacetonate, C5H7O2"}, "face": "Ru(0001)", "about": "Part of a network of reactions for the thermal atomic layer deposition of Ru on itself. The slab was cut from the crystal at rev-vdW-DF2's lattice (a = 2.711, c = 4.276 Å), and is 6.4 Å thick, with its lowest 50% of atoms held. In rev-vdW-DF2's tests of this slab with Cl, CO and an adatom, a finer k-mesh than the energies' moved an energy of adsorption by up to 0.01 eV (0.5%), a wider cell (where the site was the same) by 0.01 eV (0.6%), and more held layers by 0.07 eV (3.3%), where the percentages are of those energies' mean size.", "method": "Plane-wave PAW DFT in our DFT code. rev-vdW-DF2 made the structures and vibrations, from starts that learned potentials proposed, and r²SCAN+rVV10, optB88-vdW and RPBE are single points on those structures. optB88-vdW is close kin to rev-vdW-DF2, so their agreement shows little, and RPBE has no dispersion, so it binds large fragments too weakly. A star marks what is adsorbed. Each fragment is alone in its cell on a clean face, where a film that grows is crowded and rough. Energies are electronic, with no zero-point energy unless they say so. The slab is Ru64, with its lowest 32 atoms held, in a cell of 1.02 nm² by 25 Å, with a dipole correction. Its k-mesh is 2×2 shifted for structures and 3×3 shifted for energies, which are extrapolated from a Gaussian smearing of 0.2 eV. Each energy had a search for lower electronic states. rev-vdW-DF2's also tested for a magnet, and the other methods have spin only where it found one. Wavenumbers are with the slab held still, so by the reduced mass the stretch of a bond to one of its atoms is too low, by up to about half where that atom is much the lighter. Reactants and products are each at their lowest found, and apart, from runs that aren't among those timed here. Free molecules and solids were relaxed in rev-vdW-DF2 too, in cells and meshes of their own, and each method has one cutoff for them and the slab. Atoms count as bonded within 1.22 times the sum of their covalent radii plus 0.1 Å, and hollows of different stacking aren't told apart.", "search": "The learned potential PET-MAD began 18 scans and 40 guesses with the bonds half made, and refined the lowest, which it also tried at 24 other places. Another learned potential climbed from 32 copies of the lowest tops. DFT tried 4 of the lowest paths, and a lower one may exist. Moves between sites and conformers are taken to be faster than the step. One calculator jumped between all these structures, which is the likely cause of any warning on its trajectory's energy.", "known_errors": ["Against 15 barriers of small molecules on Ru, Rh, Ir and NiAl, derived from measurements (three are those of functionals that match molecular beams, one of them RPBE), the mean absolute error was 0.41 eV (46% of the mean size) in rev-vdW-DF2, 0.50 (55%) in r²SCAN+rVV10, 0.35 (39%) in optB88-vdW and 0.16 (18%) in RPBE. On average rev-vdW-DF2 put the 7 from the gas 0.56 eV (77%) too low, the 5 splittings on the surface 0.29 eV (31%) too low and the 3 recombinations 0.28 eV (22%) too high. In rev-vdW-DF2, 29 differences between them of over 0.2 eV (0.87 on average) were 58% off, and 86% had the right sign. So rev-vdW-DF2 missed our pass mark (0.2 eV and 25%, with differences under 50% off and 85% right in sign). RPBE met it. Trends between faces are barely tested. No measured case had a halogen, a precursor or a large ligand, or was on Mo or a silicide.", "A random 162 steps were searched again on PET-MAD alone, about three times as hard and from another seed. In rev-vdW-DF2 its top was over 0.1 eV lower (about 14% of a typical barrier) in 24, and that much higher in 11. Only 10 of the lower ones were converged saddles that lead to the products, and those were at most 0.5 eV lower.", "As a test of the program alone, VASP made r²SCAN+rVV10 single points on the same structures for 1099 steps of smaller fragments without spin. Its barriers differed from our DFT code's by a mean 0.004 eV (0.6% of their mean size), and by at most 0.03."], "outcome": "The top is a saddle that was converged on DFT's forces, with a negative curvature along its mode. DFT relaxations from its two sides gave the structures before and after it. Those could stop at 0.05 eV/Å, so either may be a shelf and no true minimum.", "top_above_the_reactants_eV": {"r²SCAN+rVV10": 1.1}, "top_above_the_free_molecule_eV": {"rev-vdW-DF2": -1.71, "r²SCAN+rVV10": -2.19, "optB88-vdW": -1.49, "RPBE": 0.46, "range": "2.65 eV, 181% of their mean size (0.70 eV without RPBE)", "signs": "differ, but only by RPBE's"}, "reaction_energy_eV": {"rev-vdW-DF2": 0.41, "r²SCAN+rVV10": 0.39, "optB88-vdW": 0.43, "RPBE": 0.4, "range": "0.04 eV, 10% of their mean size (0.04 eV without RPBE)", "signs": "agree"}, "rates": {"about": "By transition-state theory, at kT/h over the highest in free energy of the top and the two sides, with no tunnelling, diffusion or count of equivalent paths. Where two fragments meet, a constant is per site, and is to be multiplied by both coverages. The adsorbate's atoms vibrate harmonically on a rigid slab, with imaginary modes and those under 50 cm⁻¹ raised to that, which understates the entropy of what is loosely bound.", "°C": [200, 300, 400], "forward": {"rev-vdW-DF2_zero_point_change_to_the_top_eV": -0.06, "rev-vdW-DF2_prefactor_over_the_top_at_300_°C_per_s": "8.5e+12", "log10_rate_constant_per_s": {"rev-vdW-DF2": [2.7, 4.5, 5.8], "r²SCAN+rVV10": [1.7, 3.8, 5.2], "optB88-vdW": [2.7, 4.5, 5.9], "RPBE": [2.7, 4.6, 5.9], "range": [1.0, 0.8, 0.7], "range_without_RPBE": [1.0, 0.7, 0.7]}}, "backward": {"rev-vdW-DF2_zero_point_change_to_the_top_eV": -0.01, "rev-vdW-DF2_prefactor_over_the_top_at_300_°C_per_s": "8.1e+12", "log10_rate_constant_per_s": {"rev-vdW-DF2": [6.6, 7.8, 8.5], "r²SCAN+rVV10": [5.4, 6.8, 7.7], "optB88-vdW": [6.9, 8.0, 8.7], "RPBE": [6.5, 7.7, 8.5], "range": [1.5, 1.2, 1.0], "range_without_RPBE": [1.5, 1.2, 1.0]}}, "from_the_gas": {"about": "Of an ideal gas that is trapped at every collision, and then either leaves or takes this step, on 15 sites a nm².", "collisions_per_site_and_s_at_10_Pa": [7600.0, 6900.0, 6400.0], "log10_chance_per_collision": {"rev-vdW-DF2": [0.0, 0.0, 0.0], "r²SCAN+rVV10": [0.0, 0.0, 0.0], "optB88-vdW": [0.0, 0.0, 0.0], "RPBE": [-10.2, -9.5, -9.0], "range": [10.2, 9.5, 9.0], "range_without_RPBE": [0.0, 0.0, 0.0]}}}, "in_rev-vdW-DF2": {"apart": {"BH2OC(CH3)(CHC(CH3)(O))*": "B to 3 Ru; H to 1 Ru (×2); O to 1 Ru (×2); C to 1 Ru (×2)", "BH2*": "B to 3 Ru; H to 1 Ru (×2)", "acac*": "C to 1 Ru (×2); O to 2 Ru (×2); C to 2 Ru"}, "along_the_path": {"before": {"eV_against_the_top_on_the_structures_mesh": -0.33, "parting_B1–O4_Å": 1.48, "bonded": "B to 3 Ru; H to 1 Ru (×2); O to 1 Ru; C to 1 Ru (×3); O to 2 Ru"}, "top": {"eV_against_the_top_on_the_structures_mesh": 0.0, "parting_B1–O4_Å": 1.99, "bonded": "B to 3 Ru; H to 1 Ru (×2); O to 1 Ru; C to 1 Ru (×3); O to 2 Ru"}, "after": {"eV_against_the_top_on_the_structures_mesh": -0.1, "parting_B1–O4_Å": 2.5, "bonded": "B to 3 Ru; H to 1 Ru (×2); O to 1 Ru; C to 1 Ru (×3); O to 2 Ru"}}, "at_the_top": {"bonds_to_the_slab_Å": {"B1–Ru(s)": [2.08, 2.12, 2.18], "H2–Ru(s)": [1.93], "H3–Ru(s)": [1.86], "O4–Ru(s)": [2.1], "C5–Ru(s)": [2.46], "C10–Ru(s)": [2.29], "C12–Ru(s)": [2.13], "O17–Ru(s)": [2.12, 2.21]}, "own_bonds_Å": {"B1–H2": 1.28, "B1–H3": 1.3, "O4–C5": 1.36, "C5–C6": 1.51, "C5–C10": 1.42, "C10–C12": 1.5, "C12–C13": 1.51, "C12–O17": 1.42}, "bader_charge_e": -1.03, "bader_charges_e": {"B1": 0.92, "O4": -1.06, "C5": 0.51, "C6": 0.03, "C10": -0.12, "C12": 0.34, "C13": 0.03, "O17": -0.95}, "work_function_eV": {"clean": 5.3, "with_it": 4.51}, "d_band_centre_of_the_bonded_atoms_when_clean_eV": -1.46, "largest_move_of_a_slab_atom_Å": 0.12, "wavenumbers_cm-1": "184i 97 123 150 181 195 223 239 247 275 295 327 375 408 422 446 482 512 552 565 612 717 749 766 815 836 903 985 990 1006 1060 1108 1141 1163 1244 1338 1348 1386 1400 1412 1420 1430 1912 2009 2900 2905 2951 2968 2997 3029 3035", "structure_Å": "B1 0.00 0.00 1.40; H2 0.90 -0.73 1.93; H3 -0.11 1.21 1.86; O4 -1.61 -0.91 2.11; C5 -2.96 -0.95 2.31; C6 -3.37 -2.16 3.11; H7 -4.46 -2.27 3.15; H8 -2.93 -3.08 2.70; H9 -2.98 -2.04 4.14; C10 -3.84 0.15 2.16; H11 -4.82 0.02 2.64; C12 -3.42 1.58 1.97; C13 -2.58 2.19 3.07; H14 -2.24 3.20 2.79; H15 -3.19 2.26 3.99; H16 -1.70 1.57 3.28; O17 -4.57 2.38 1.70; Ru(s) -1.42 -0.91 0.03; Ru(s) 1.38 -0.90 0.07; Ru(s) -0.02 1.58 0.04; Ru(s) -4.06 -0.84 0.11; Ru(s) -2.73 1.51 -0.04; Ru(s) -5.49 1.50 0.02; Ru(s) -4.11 3.80 0.07"}}, "notes": ["No barrier was sought between the gas and its adsorbed state."], "run_times": ["a search for a fragment's poses with the learned potential PET-MAD (81 atoms): 783 s on 16 vCPUs (Intel Xeon).", "a search for a step's saddles with the learned potential PET-MAD (81 atoms): 644 s on 16 vCPUs (AMD EPYC).", "rev-vdW-DF2 search for a saddle and its ends in our DFT code, with the learned potential PET-MAD choosing the steps (81 atoms): 2,200 s on 16 vCPUs (Intel Xeon).", "rev-vdW-DF2 relaxation of a slab in our DFT code (64 atoms): 29 s on 16 vCPUs (AMD EPYC).", "rev-vdW-DF2 single point on a slab in our DFT code, with a search for lower electronic states, 3 runs (64 to 81 atoms): 18 to 634 s each on 16 vCPUs (AMD EPYC, Intel Xeon).", "r²SCAN+rVV10 single point on a slab in our DFT code, with a search for lower electronic states, 2 runs (64 to 81 atoms): 115 to 154 s each on 16 vCPUs (AMD EPYC).", "optB88-vdW single point on a slab in our DFT code, with a search for lower electronic states, 2 runs (64 to 81 atoms): 35 to 99 s each on 16 vCPUs (AMD EPYC, Intel Xeon).", "RPBE single point on a slab in our DFT code, with a search for lower electronic states, 2 runs (64 to 81 atoms): 31 to 64 s each on 16 vCPUs (AMD EPYC).", "searches for saddles and their ends with a learned potential, and not DFT (81 atoms): 19 s on one shared H100.", "rev-vdW-DF2 force constants of an adsorbate by finite differences in our DFT code, 3 runs (81 atoms): 520 to 964 s each on 16 vCPUs (AMD EPYC, Intel Xeon)."]}